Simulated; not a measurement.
{"formula": "W0.5Ta1.5B", "space_group": "I4/mcm", "property": "random alloy", "of": {"alloy": "(W1-xTax)2B", "x": 0.75}, "method": {"name": "r²SCAN on a special quasirandom cell of 48 atoms, at 0 K and without the entropy of mixing", "program": "The DFT code, and icet 4.0 for the arrangement", "known_error": "We have no test on such alloys, and in our tests on eight alloys of two metals, the mixing energy missed the measured or fitted one by 17 meV per atom on average, and by 48 in Cu–Au."}, "notes": ["Neither end member was found to have moments, and the cell was calculated without spin.", "The formation energy is relative to bcc Ta, bcc W and α-rhombohedral B."], "caution": "Some of these results are doubtful; see the notes after them.", "structure": {"cell": {"a": 5.707, "c": 4.868}, "sites": [[{"W": 0.25, "Ta": 0.75}, "8h", 0.1685, 0.6685, 0], ["B", "4a", 0, 0, 0.25]], "relaxed_in": "r²SCAN", "starting_structure": "one between the relaxed W2B and Ta2B, both begun in the structure of W2B, which is a measured one from the Crystallography Open Database"}, "values": {"mixing_energy_meV_per_atom": -23.8, "interaction_parameter_eV_per_shared_site": -0.191, "formation_energy_eV_per_atom": -0.53, "density_g_per_cm3": 15.68, "volume_Å3_per_atom": 13.21, "volume_above_vegards_law_percent": -0.2}, "ground_state": {"method": "r²SCAN", "program": "dft", "energy_above_hull_meV_per_atom": 105}, "notes_on_the_results": {"notes": ["The cell didn't keep the structure that is given, since the atoms of one kind of site moved 0.22 Å together, so its values are those of a distorted form.", "By a learned potential, Ta2B would distort in this structure and gain 28 meV per atom. Its energy and volume leave that out, while the alloy's cell was free to distort, so the mixing energy may be too low, and the departure from Vegard's law may be the distortion's.", "Among measured and predicted phases the hull is of Ta3B2 (P4/mbm), Ta2WB2 (P4/mbm) and TaW2 (I4/mmm), and lies 129 meV per atom below the end members in this structure, from which the mixing energy is taken.", "The mixing energy takes the end members on the cell's own k-points, and would be −23.4 meV per atom with them on their usual meshes. In our tests on small cells of metals, the k-points left errors of up to 4 meV per atom in the mixing energy.", "The structure is the supercell's average, in W2B's symmetry, and the atoms lie up to 0.26 Å from its sites. A learned potential took the relaxation's first steps, and DFT finished it."]}, "run_times": {"this_property": ["r²SCAN single point, 5 runs (6 atoms): from 4 s (8×8×8 k-mesh, light settings) to 8 s (8×8×8 k-mesh, spin-polarised, light settings) on 4 vCPUs, summing to 29 s.", "r²SCAN relaxation, 2 runs (6 atoms): 5 s (8×8×8 k-mesh, 7 steps) and 12 s (11×11×11 k-mesh, 5 steps) on 4 vCPUs.", "r²SCAN single point with band energies (6 atoms, 576 k-points, bands at 248 k-points): 10 s on 4 vCPUs (Intel Xeon 6975P-C).", "r²SCAN single point with density of states (6 atoms, 256 k-points, 2,048-point k-mesh for the density of states): 5 s on 4 vCPUs (Intel Xeon 6975P-C).", "r²SCAN+SOC single point with density of states (6 atoms, 256 k-points, 2,048-point k-mesh for the density of states): 24 s on 4 vCPUs (Intel Xeon).", "The learned potential PET-MAD, first guess at the structure, which DFT may not use (6 atoms): 11 s on 4 vCPUs (AMD EPYC).", "r²SCAN single point, 7 runs (6 atoms): from 4 s (360 k-points, light settings) to 16 s (1,200 k-points) on 4 vCPUs (AMD EPYC), summing to 62 s.", "r²SCAN single point (48 atoms, 150 k-points): 2.0 min on 16 vCPUs (AMD EPYC).", "r²SCAN relaxation (6 atoms, 8×8×8 k-mesh, 5 steps): 10 s on 4 vCPUs (AMD EPYC).", "r²SCAN relaxation, 2 runs: 6 s (6 atoms, 1,008 k-points, 4 steps) and 86 s (48 atoms, 4×4×4 k-mesh, 5 steps) on 16 vCPUs (AMD EPYC).", "r²SCAN single point with band energies (6 atoms, 8×8×8 k-mesh, bands at 248 k-points): 10 s on 4 vCPUs (AMD EPYC).", "The learned potential PET-MAD, relaxations of the shaken end members, with the choice of their supercell (48 atoms): 52 s on 4 vCPUs (AMD EPYC).", "icet and the learned potential PET-MAD, search for a special quasirandom structure, and its relaxation to start DFT from (48 atoms): 51 s on 4 vCPUs (AMD EPYC).", "Together these used 75 vCPU-minutes.", "Of these, the runs added for a random alloy's supercell (methods run: r²SCAN, a learned potential) used 73 vCPU-minutes.", "A calculation may also rest on runs that weren't added for it.", "Its runs, timed or not, include those on its pure end members."]}}